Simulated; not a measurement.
{"material": "amorphous Sc₀.₉Zn₀.₁O₁.₄₅ on GaN", "family": "amorphous insulators on GaN and silicon carbide", "design": {"channel": "GaN", "host": "Sc", "guest": "Zn", "share": 0.1, "nitrogen": 0}, "what": "one cell of amorphous Sc₀.₉Zn₀.₁O₁.₄₅", "formula": "Sc40Zn4O64", "method": "Quenched from the melt with the learned potential PET-MAD, which also gave the vibrations, and relaxed with its cell in r²SCAN (our DFT code). The gap with vibrations is from one snapshot, so its difference from the gap at rest is noisy. A gap is at Γ. It passes over one filled level for every 20 anions, and up to as many empty ones that are spread over fewer than ten atoms. The number of empty levels that are passed over is 0 in r²SCAN, 0 in HSE06, and in dielectric-dependent PBE0 0 at rest and 1 in the snapshot. So those four gaps may not all end on the same level. With no empty level passed over in each, and the same filled ones, the gaps would be 4.10, 5.36, 5.92 and 5.43 eV. Our DFT code is version 0.2.0, and VASP is version 6.6.1, in our patched build r10. PET-MAD gives forces in two ways, as the gradient of its energy and by a quicker direct prediction, which needn't agree with it. This cell was quenched with the gradient, and the glasses in the method's own check against measurements with the direct forces. The optical permittivity is from r²SCAN in VASP.", "check_against_measurements": {"summary": "Barriers for holes were compared with 18 photoemission values from three groups, mostly of simple oxides on GaN. A change of insulator within one group's values was 0.63 eV off, against 1.03 eV for predicting no change, but among the metal oxides alone it was hardly better than predicting no change. Barriers for electrons failed the same check (1.6 eV off, no better than no change), and oxynitrides, the interface's own dipole and the other properties are unchecked.", "properties": {"barrier for holes": {"bar": "missed, with an error in a change of 0.63 eV, where 0.5 was allowed and predicting no change gives 1.03", "least_change_taken_as_resolved": "0.65 eV"}}, "failed": {"barrier for electrons": "an error in a change of 1.63 eV, against a bar of 0.50 and 1.60 for predicting no change"}}, "known_limit": "Against 12 measured cases on GaN and SiC, ten of this method's conduction edges were within about 0.8 eV, as often high as low. MgO's was about 3 eV too low, and that of an oxide of Al and Ti 1.5 eV too high. So a change in the barrier for electrons between insulators was no better than predicting none.", "caveats": ["By our own rule, a cell is partly crystallised if its cations' strongest Bragg peak is over half a perfect crystal's. Glassy ones have 0.15 to 0.4 of it, and some lie between.", "The hybrid's gaps of these glasses can miss those of real films by about 2 eV either way. Silica's is 9.9 eV against a measured 8.9 (Afanas'ev and Stesmans, 2000), and MgO's barriers on GaN are 2.3 eV for holes and 0.1 for electrons, against a measured 1.2 and 2.8 (Supardan and colleagues, 2019)."], "quench_ps": 14.4, "partly_crystallised": false, "density_g_cm3": 4.057, "optical_permittivity_zz": 4.348, "gap_ev": {"r2scan": 4.096, "hse06": 5.362, "dielectric_dependent_pbe0": 5.924, "dielectric_dependent_pbe0_with_vibrations": 5.696}, "cations": {"Sc": {"anions_around": 6.2, "median_bond_angstrom": 2.121}, "Zn": {"anions_around": 4.25, "median_bond_angstrom": 2.009}}, "largest_force_left_ev_angstrom": 0.037, "structure_from_learned_potential": {"lattice_angstrom": [[10.847, 0.0, 0.0], [0.0, 10.847, 0.0], [0.0, 0.0, 10.847]], "sites_fractional": [["Sc", 0.3328, 0.625, 0.3814], ["Sc", 0.1162, 0.0119, 0.5394], ["Sc", 0.3359, 0.4331, 0.129], ["O", 0.0731, 0.0278, 0.1647], ["Sc", 0.8484, 0.5951, 0.304], ["O", 0.2856, 0.1057, 0.9303], ["Sc", 0.5729, 0.6224, 0.1928], ["Sc", 0.3819, 0.2623, 0.8842], ["O", 0.4643, 0.666, 0.7589], ["O", 0.2477, 0.5775, 0.0377], ["O", 0.5503, 0.0352, 0.9976], ["Sc", 0.6161, 0.6399, 0.4964], ["O", 0.7663, 0.1179, 0.8535], ["O", 0.94, 0.6144, 0.7208], ["O", 0.9974, 0.0921, 0.673], ["O", 0.7882, 0.2167, 0.335], ["Sc", 0.8146, 0.466, 0.7654], ["O", 0.7019, 0.7127, 0.3297], ["Sc", 0.9413, 0.0893, 0.2977], ["Sc", 0.8353, 0.3536, 0.2016], ["Sc", 0.342, 0.1619, 0.3345], ["Sc", 0.7368, 0.8686, 0.2209], ["O", 0.2141, 0.1649, 0.6629], ["O", 0.8574, 0.4034, 0.9386], ["Sc", 0.7906, 0.3483, 0.4768], ["O", 0.8937, 0.7416, 0.1716], ["O", 0.2344, 0.344, 0.9806], ["Sc", 0.0415, 0.7779, 0.7872], ["Sc", 0.6553, 0.0951, 0.4116], ["O", 0.7073, 0.7895, 0.5636], ["O", 0.0432, 0.1861, 0.4266], ["O", 0.5944, 0.9917, 0.25], ["O", 0.0244, 0.678, 0.9709], ["O", 0.5013, 0.0231, 0.4912], ["O", 0.8001, 0.9712, 0.3704], ["Sc", 0.2081, 0.4915, 0.8613], ["O", 0.874, 0.3361, 0.643], ["Sc", 0.8754, 0.2169, 0.9714], ["O", 0.0275, 0.9325, 0.3978], ["Sc", 0.6384, 0.4188, 0.992], ["Sc", 0.8665, 0.5983, 0.022], ["O", 0.6306, 0.2663, 0.5306], ["O", 0.4544, 0.746, 0.2586], ["O", 0.6986, 0.5629, 0.6462], ["O", 0.4074, 0.8256, 0.9707], ["Sc", 0.0543, 0.2684, 0.6169], ["Sc", 0.6481, 0.2072, 0.7108], ["O", 0.2088, 0.6783, 0.8031], ["O", 0.8807, 0.8712, 0.8782], ["O", 0.4659, 0.7676, 0.5196], ["O", 0.7093, 0.0481, 0.6165], ["Sc", 0.5198, 0.3741, 0.4107], ["Zn", 0.526, 0.5035, 0.7175], ["O", 0.7298, 0.5132, 0.144], ["O", 0.4583, 0.5104, 0.527], ["O", 0.1609, 0.8874, 0.6724], ["O", 0.2352, 0.6071, 0.5574], ["O", 0.4022, 0.9262, 0.7116], ["O", 0.5178, 0.2191, 0.2985], ["O", 0.257, 0.7879, 0.3825], ["Zn", 0.4239, 0.9906, 0.8753], ["Sc", 0.7765, 0.727, 0.7273], ["O", 0.7319, 0.6134, 0.8859], ["O", 0.4532, 0.4938, 0.2704], ["Sc", 0.5736, 0.1589, 0.1316], ["Sc", 0.9884, 0.8775, 0.0528], ["Sc", 0.0934, 0.3554, 0.321], ["O", 0.6367, 0.3766, 0.8054], ["O", 0.2671, 0.0263, 0.4384], ["O", 0.9786, 0.2472, 0.1572], ["O", 0.0381, 0.153, 0.9208], ["O", 0.3635, 0.282, 0.482], ["O", 0.1239, 0.8977, 0.9148], ["Sc", 0.151, 0.0522, 0.8071], ["Sc", 0.2939, 0.419, 0.5926], ["Sc", 0.1781, 0.9177, 0.2779], ["Sc", 0.0552, 0.5609, 0.572], ["O", 0.9178, 0.8466, 0.6474], ["O", 0.3465, 0.9985, 0.2227], ["O", 0.48, 0.3069, 0.0381], ["Zn", 0.3791, 0.1131, 0.6039], ["O", 0.9182, 0.4217, 0.3643], ["O", 0.3615, 0.4176, 0.7713], ["O", 0.2063, 0.5176, 0.2759], ["O", 0.9648, 0.5049, 0.1604], ["O", 0.6845, 0.4811, 0.3977], ["Sc", 0.5518, 0.7087, 0.9131], ["Sc", 0.152, 0.1787, 0.0668], ["Sc", 0.1053, 0.62, 0.1554], ["Sc", 0.878, 0.8304, 0.47], ["O", 0.1182, 0.4234, 0.7163], ["O", 0.5132, 0.5586, 0.0251], ["O", 0.48, 0.164, 0.7532], ["O", 0.9513, 0.6608, 0.4441], ["O", 0.2405, 0.2701, 0.2205], ["O", 0.6428, 0.7957, 0.0699], ["Sc", 0.3219, 0.7572, 0.6648], ["Sc", 0.5692, 0.9052, 0.6291], ["O", 0.7196, 0.2603, 0.0823], ["O", 0.6478, 0.8536, 0.802], ["Sc", 0.4193, 0.8906, 0.3797], ["Sc", 0.7137, 0.9469, 0.9558], ["Sc", 0.2399, 0.7595, 0.9736], ["Sc", 0.8517, 0.004, 0.7263], ["O", 0.8299, 0.9882, 0.1005], ["Zn", 0.471, 0.8987, 0.1254], ["O", 0.1264, 0.4007, 0.4948], ["O", 0.1533, 0.7973, 0.1398]]}, "structure_after_r2scan": {"lattice_angstrom": [[10.771, 0.019, 0.465], [0.019, 10.684, 0.19], [0.465, 0.19, 10.991]], "sites_fractional": [["Sc", 0.336, 0.6409, 0.3823], ["Sc", 0.1304, 0.0015, 0.5512], ["Sc", 0.3445, 0.434, 0.1173], ["O", 0.0751, 0.0377, 0.1746], ["Sc", 0.8436, 0.5976, 0.3025], ["O", 0.2847, 0.1077, 0.9242], ["Sc", 0.5769, 0.6192, 0.1839], ["Sc", 0.3973, 0.272, 0.8757], ["O", 0.4927, 0.6629, 0.7425], ["O", 0.2223, 0.5755, 0.0586], ["O", 0.5482, 0.0168, 0.0058], ["Sc", 0.6082, 0.6478, 0.4848], ["O", 0.7627, 0.0986, 0.8507], ["O", 0.9521, 0.6076, 0.6745], ["O", 0.0015, 0.0768, 0.6849], ["O", 0.8051, 0.2471, 0.3527], ["Sc", 0.9048, 0.4527, 0.7934], ["O", 0.6969, 0.72, 0.316], ["Sc", 0.9518, 0.1146, 0.312], ["Sc", 0.8236, 0.3528, 0.192], ["Sc", 0.3252, 0.1915, 0.3414], ["Sc", 0.7325, 0.8812, 0.2186], ["O", 0.216, 0.1465, 0.6573], ["O", 0.832, 0.3555, 0.938], ["Sc", 0.7789, 0.3892, 0.5094], ["O", 0.9162, 0.742, 0.1448], ["O", 0.2386, 0.3439, 0.9843], ["Sc", 0.0429, 0.7523, 0.7809], ["Sc", 0.6618, 0.1158, 0.4192], ["O", 0.7089, 0.7861, 0.5505], ["O", 0.05, 0.2087, 0.4309], ["O", 0.5879, 0.9882, 0.2617], ["O", 0.996, 0.584, 0.9106], ["O", 0.5083, 0.03, 0.5034], ["O", 0.8047, 0.9868, 0.3509], ["Sc", 0.1713, 0.4854, 0.8817], ["O", 0.8541, 0.3163, 0.6633], ["Sc", 0.859, 0.1755, 0.9893], ["O", 0.0338, 0.9605, 0.4081], ["Sc", 0.6459, 0.4042, 0.9847], ["Sc", 0.8404, 0.6568, 0.0011], ["O", 0.6234, 0.276, 0.5377], ["O", 0.4595, 0.7552, 0.2517], ["O", 0.6987, 0.5407, 0.6104], ["O", 0.4191, 0.8109, 0.9716], ["Sc", 0.0435, 0.261, 0.6262], ["Sc", 0.6663, 0.2098, 0.7153], ["O", 0.2208, 0.663, 0.8146], ["O", 0.8876, 0.8287, 0.8904], ["O", 0.4651, 0.7799, 0.5132], ["O", 0.7237, 0.0485, 0.6045], ["Sc", 0.5211, 0.381, 0.4037], ["Zn", 0.5308, 0.4901, 0.7138], ["O", 0.7418, 0.5222, 0.124], ["O", 0.4552, 0.5234, 0.5118], ["O", 0.1693, 0.8683, 0.672], ["O", 0.2353, 0.6211, 0.5614], ["O", 0.405, 0.9084, 0.7297], ["O", 0.5148, 0.2208, 0.3085], ["O", 0.2605, 0.8072, 0.3828], ["Zn", 0.4316, 0.9957, 0.8758], ["Sc", 0.7771, 0.6929, 0.6959], ["O", 0.7335, 0.5921, 0.8624], ["O", 0.4404, 0.4962, 0.2662], ["Sc", 0.5434, 0.1456, 0.1401], ["Sc", 0.0038, 0.9108, 0.0527], ["Sc", 0.0815, 0.3826, 0.3442], ["O", 0.5905, 0.3558, 0.8201], ["O", 0.2765, 0.0361, 0.4315], ["O", 0.963, 0.2393, 0.1425], ["O", 0.0334, 0.1046, 0.9435], ["O", 0.3607, 0.2938, 0.4879], ["O", 0.1249, 0.8709, 0.9091], ["Sc", 0.1597, 0.0391, 0.8109], ["Sc", 0.2911, 0.4365, 0.5942], ["Sc", 0.1873, 0.9327, 0.2765], ["Sc", 0.0566, 0.5928, 0.5092], ["O", 0.9214, 0.8359, 0.6376], ["O", 0.3529, 0.0294, 0.209], ["O", 0.4696, 0.2981, 0.0446], ["Zn", 0.3932, 0.1403, 0.6053], ["O", 0.927, 0.4783, 0.4345], ["O", 0.3459, 0.4176, 0.7629], ["O", 0.177, 0.5584, 0.3285], ["O", 0.974, 0.4845, 0.208], ["O", 0.6844, 0.486, 0.37], ["Sc", 0.5586, 0.6949, 0.8999], ["Sc", 0.1459, 0.1878, 0.0626], ["Sc", 0.0907, 0.6382, 0.1908], ["Sc", 0.8812, 0.8542, 0.4612], ["O", 0.076, 0.3779, 0.7698], ["O", 0.51, 0.5501, 0.0251], ["O", 0.4894, 0.1477, 0.7534], ["O", 0.9645, 0.7084, 0.3851], ["O", 0.2284, 0.3011, 0.228], ["O", 0.6669, 0.7702, 0.0578], ["Sc", 0.3289, 0.7495, 0.6688], ["Sc", 0.5713, 0.9047, 0.6319], ["O", 0.7013, 0.2457, 0.1043], ["O", 0.6693, 0.8482, 0.7898], ["Sc", 0.4297, 0.9139, 0.3806], ["Sc", 0.7107, 0.9302, 0.949], ["Sc", 0.2497, 0.7492, 0.9754], ["Sc", 0.8458, 0.985, 0.7198], ["O", 0.8227, 0.9924, 0.0794], ["Zn", 0.4516, 0.8902, 0.123], ["O", 0.1262, 0.4091, 0.5243], ["O", 0.1593, 0.81, 0.1375]]}, "run_times": ["r²SCAN and HSE06 on the channel's crystal in our DFT code (4 atoms): 11 s on 16 vCPUs (Intel Xeon).", "melt and quench of the insulator on the channel with PET-MAD, 10 runs (292 atoms): 630 to 2,681 s each on 16 vCPUs (AMD EPYC, Intel Xeon).", "r²SCAN relaxation of the stack in our DFT code, 10 runs (382 atoms): 422 to 757 s each on 16 vCPUs (AMD EPYC, Intel Xeon).", "melt, quench and vibrations of the glass with PET-MAD, on its energy's gradient, 6 runs (108 atoms): 2,782 to 4,669 s each on 4 vCPUs (AMD EPYC).", "r²SCAN relaxation of the glass in our DFT code, 6 runs (108 atoms): 130 to 294 s each on 16 vCPUs (AMD EPYC, Intel Xeon).", "levels of the glass in our DFT code, once with HSE06 and twice with dielectric-dependent PBE0, 6 runs (108 atoms): 276 to 999 s each on 16 vCPUs (AMD EPYC, Intel Xeon)."]}